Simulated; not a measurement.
{"formula": "Cs2SeF6", "space_group": "P-3m1", "property": "effective masses", "method": {"name": "r²SCAN without spin–orbit coupling or phonons, as the bare bands' conductivity masses, averaged over each edge's carriers at 300 K", "program": "The DFT code and BoltzTraP2 26.3.1", "known_error": "We have no test on bands as narrow as its holes', whose masses depend strongly on the functional, and whose real carriers often hop as small polarons, while in our tests the electrons' masses of 12 semiconductors were 8% off HSE06's."}, "notes": ["A carrier's mass is the harmonic mean over directions.", "The distance to the next band is the least at one k-point, among the states within 0.1 eV of the edge.", "Values are capped at 50 mₑ. A heavier mass is only rough, and the interpolation's noise can make it far too light.", "The remaining notes are on the crystal's structure and ground state.", "The gap of a halide in r²SCAN is typically 25 to 35% too narrow, by our tests."], "values": {"electron_mass_mₑ": 1.7, "electron_masses_by_direction_mₑ": {"in the ab plane": 1.3, "along c": 5.5}, "electron_density_of_states_mass_mₑ": 2.0, "effective_density_of_conduction_states_at_300_K_per_cm3": 7e+19, "conduction_bottom_at": "Γ", "distance_to_the_next_conduction_band_eV": 0.57, "hole_mass_mₑ": 15, "hole_masses_by_direction_mₑ": {"in the ab plane": 11, "along c": "over 50"}, "hole_density_of_states_mass_mₑ": 23, "effective_density_of_valence_states_at_300_K_per_cm3": 2.8e+21, "valence_top_at": "H", "distance_to_the_next_valence_band_eV": 2.15}, "structure": {"cell": {"a": 6.271, "c": 5.029}, "sites": [["Cs", "2d", "1/3", "2/3", 0.298], ["Se", "1a", 0, 0, 0], ["F", "6i", 0.1497, 0.8503, 0.7854]], "relaxed_in": "r²SCAN", "starting_structure": "a calculated one from the Open Quantum Materials Database"}, "ground_state": {"method": "r²SCAN", "program": "dft", "energy_above_hull_meV_per_atom": 0, "magnetic_order": "none"}, "notes_on_the_results": {"notes": ["Holes, whose edge lies at H: 10.9 mₑ in the ab plane and 85 along c, with a harmonic mean of 15.4. Their density-of-states mass, with all bands and valleys, is 23.2 mₑ. At the edge's own wavevector, the next band lies 2.33 eV lower. Among the states within 0.1 eV of the edge, that vertical distance falls to about 2.15 eV."]}, "run_times": {"this_property": ["r²SCAN single point with band energies, 2 runs (9 atoms, 80 k-points): 6 s (bands at 51 k-points) and 6 s (bands at 29 k-points) on 4 vCPUs (AMD EPYC).", "r²SCAN single point with band energies, 3 runs (9 atoms, 80 k-points): from 5 s (bands at 168 k-points) to 7 s (bands at 320 k-points) on 16 vCPUs, summing to 18 s.", "BoltzTraP2, band interpolation and Boltzmann transport (9 atoms, 2 bands, 208 irreducible k-points): 4 s on 4 vCPUs (Intel Xeon).", "Together these used 5.9 vCPU-minutes."]}}